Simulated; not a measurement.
{"formula": "Sc2Mg2Ir4B", "space_group": "I4/mmm", "property": "plasma frequency and Fermi velocity", "method": {"name": "r²SCAN", "program": "The DFT code and BoltzTraP2 26.3.1", "known_error": "In our tests on 28 metals, its plasma frequencies missed the measured ones by 13% in the median and were mostly too high, most of all in the magnets Fe and FeSn, at 1.7 and 2.6 times the measured."}, "notes": ["BoltzTraP2 interpolated the bands from 150 irreducible k-points. The sums over the Fermi surface are at 300 K, without spin–orbit coupling. The plasma frequency is Drude's, unscreened. All electrons are taken to have one mean free path λ, which isn't calculated. Correlations that make electrons heavier are left out."], "structure": {"cell": {"a": 6.021, "c": 7.531}, "sites": [["Sc", "4d", 0, 0.5, 0.25], ["Mg", "4e", 0, 0, 0.3], ["Ir", "8h", 0.2414, 0.2414, 0], ["B", "2a", 0, 0, 0]], "relaxed_in": "r²SCAN", "starting_structure": "a calculated one from the Alexandria database"}, "values": {"plasma_frequency_eV": 3.55, "rms_fermi_velocity_1e5_m_per_s": 5.52, "resistivity_times_mean_free_path_1e-16_ohm_m2": 24.4, "lowest_plasma_frequency_eV": 2.15, "highest_plasma_frequency_eV": 5.34, "resistivity_times_mean_free_path_along_best_axis_1e-16_ohm_m2": 12.1, "resistivity_times_mean_free_path_along_worst_axis_1e-16_ohm_m2": 49.7}, "ground_state": {"method": "r²SCAN", "program": "dft", "energy_above_hull_meV_per_atom": 76, "magnetic_order": "none"}, "notes_on_the_results": {"notes": ["The plasma frequency is 2.15 eV in the ab plane and 5.34 along c, with a root mean square of 3.55. On their own k-mesh, these sums have 0.24 states per eV and atom at the Fermi level.", "The resistivity times λ is 49.7 × 10⁻¹⁶ Ω m² in the ab plane and 12.1 along c, with a harmonic mean of 24.4."]}, "run_times": {"this_property": ["r²SCAN single point with band energies, 2 runs (9 atoms, 7×7×7 k-mesh): 13 s (bands at 59 k-points) and 19 s (bands at 150 k-points) on 4 vCPUs (Intel Xeon).", "r²SCAN single point with band energies (9 atoms, 7×7×7 k-mesh, bands at 320 k-points): 12 s on 16 vCPUs (AMD EPYC).", "BoltzTraP2, band interpolation and Boltzmann transport, 2 runs (9 atoms): 7 s (5 bands, 59 irreducible k-points) and 7 s (6 bands, 150 irreducible k-points) on 4 vCPUs (Intel Xeon).", "Together these used 6.3 vCPU-minutes."]}}